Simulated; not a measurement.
{"formula": "Fe3Pt", "space_group": "Pm-3m", "property": "relaxed structure and ground state", "method": {"name": "RPBE", "program": "dft", "in_general": "The crystal is relaxed with density functional theory in a plane-wave PAW code, using RPBE, a GGA functional, with spin. DFT starts from a learned potential's guess (PET-MAD or PET-OMat) where that lies near the starting structure, and from the starting structure too where the guess goes far. A few collinear magnetic orders are tried wherever a moment survives, and the relaxation keeps the starting symmetry unless such an order lowers it. All this is at 0 K, for perfectly ordered crystals, without zero-point energy, spin–orbit coupling, a Hubbard U or long-range dispersion forces."}, "values": {"volume_Å3_per_atom": 13.45, "density_g_per_cm3": 11.19, "formation_energy_eV_per_atom": -0.101, "band_gap_eV": 0.0, "magnetic_order": "ferromagnetic", "net_spin_moment_μB_per_formula_unit": 8.71, "largest_atomic_spin_moment_μB": 2.84}, "structure": {"cell": {"a": 3.775}, "sites": [["Fe", "3c", 0, 0.5, 0.5], ["Pt", "1a", 0, 0, 0]], "relaxed_in": "RPBE", "starting_structure": "a measured one from the Crystallography Open Database", "before_relaxation": {"space_group": "Pm-3m", "cell": {"a": 3.73}, "sites": [["Fe", "3c", 0, 0.5, 0.5], ["Pt", "1a", 0, 0, 0]]}}, "measured": ["Measured at an unlisted temperature: a = 3.730 Å (Buschow et al., Journal of Magnetism and Magnetic Materials 38, 1, 1983; COD 1523353). The relaxed volume is 3.7% larger."], "notes_on_the_results": {"notes": ["Relaxed Fe₃Pt: space group Pm-3m, 4 atoms in the primitive cell, 13.45 Å³ per atom, 11.19 g/cm³", "Neighbours: Fe has 8 Fe at 2.67 Å and 4 Pt at 2.67 Å [cuboctahedron]. Pt has 12 Fe at 2.67 Å [cuboctahedron]. The shortest Pt–Pt distance is 3.78 Å.", "Formation energy: −0.101 eV per atom, from ferromagnetic bcc Fe (space group Im-3m) and fcc Pt (space group Fm-3m).", "Magnetism: ferromagnetic, with a net moment of 8.71 μB per formula unit (μ₀M = 1.887 T). The moments within atomic spheres, whose radii are about 0.4 of each atom's shortest bond and so grow with it, are Fe 2.84, Pt 0.39 μB.", "This is the lowest state found from nine collinear starts. On the structure relaxed from parallel spins, rougher runs with fewer k-points give the states these energies in meV per Fe, by the share of Fe–Fe pairs that are opposed: parallel, 0; 1/3 at 2.67 Å and 1/3 at 3.78 Å, +62; 1/4 at 2.67 Å and half at 3.78 Å, +78; 2/3 at 2.67 Å and 1/3 at 3.78 Å, +95. With each relaxed and with the full k-points, the best other state lies 54 meV per Fe higher. The list leaves out further states, from +103 up.", "Band gap (RPBE): none, so it is a metal. The density of states at the Fermi level, averaged over about 0.1 eV, is 1.19 per eV per atom. Its spin polarisation is 73%, in favour of the minority spin."]}, "run_times": {"this_calculation": ["RPBE single point, 13 runs: from 5 s (4 atoms, 256 k-points, spin-polarised) to 36 s (8 atoms, 800 k-points, spin-polarised) on 4 vCPUs (Intel Xeon), summing to 3.5 min.", "RPBE relaxation, 4 runs (spin-polarised): from 10 s (4 atoms, 686 k-points, 6 steps) to 41 s (4 atoms, 686 k-points, 7 steps) on 4 vCPUs (Intel Xeon), summing to 2.0 min.", "RPBE single point (4 atoms, 9×9×9 k-mesh, spin-polarised, light settings): 6 s on 4 vCPUs (Intel Xeon).", "RPBE single point with band energies (4 atoms, 4,000 k-points, bands at 140 k-points, spin-polarised): 27 s on 4 vCPUs (Intel Xeon).", "Together these used 24 vCPU-minutes."]}}